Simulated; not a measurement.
{"formula": "KAl3(SO4)2(OH)6", "space_group": "R-3m", "property": "sound speeds, the Debye temperature, and rough estimates of the thermal conductivity", "method": {"name": "Christoffel's equation for sound, starting from the crystal as relaxed in r²SCAN+D3", "program": "dft", "run_in": "r²SCAN+D3", "by_quantity": ["Debye temperature, longitudinal speed of sound, transverse speed of sound: r²SCAN+D3, from the elastic constants"], "in_general": "The elastic constants, from strained cells in the ground state's own method, give the speeds and the Debye temperature. Cahill's model gives the conductivity of a glass, and Slack's formula a rough one for the crystal, with no scattering calculated and the anharmonicity guessed from Poisson's ratio. In our test on 51 measured crystals, with r²SCAN's elastic constants, Slack's was typically off by a factor of 2.6, either way. The ground state's own program gives the stresses. Our own scripts fit the elastic constants to them, and apply the published formulas."}, "structure": {"cell": {"a": 6.972, "c": 17.015}, "sites": [["K", "3a", 0, 0, 0], ["Al", "9d", 0.5, 0, 0.5], ["H", "18h", 0.1364, 0.8636, 0.5535], ["S", "6c", 0, 0, 0.3052], ["O", "6c", 0, 0, 0.391], ["O", "18h", 0.1156, 0.8844, 0.7245], ["O", "18h", 0.1262, 0.8738, 0.1402]], "relaxed_in": "r²SCAN+D3", "starting_structure": "a measured one from the Crystallography Open Database"}, "values": {"longitudinal_sound_speed_of_a_polycrystal_in_km/s": 7.12, "shear_sound_speed_of_a_polycrystal_in_km/s": 4.43, "Debye_mean_of_the_sound_speeds_in_km/s": 4.8, "highest_sound_speed_in_any_direction_in_km/s": 8.38, "lowest_sound_speed_in_any_direction_in_km/s": 3.88, "acoustic_impedance_of_a_polycrystal_in_MRayl": 20.5, "Debye_temperature_from_the_elastic_constants_in_K": 682, "least_lattice_thermal_conductivity_at_300_K_by_Cahill's_model_in_W/(m_K)": 1.54, "lattice_thermal_conductivity_at_300_K_by_Slack's_formula_in_W/(m_K)": 8.9}, "notes_on_the_results": {"notes": ["Sound, from the elastic constants by the DFT code's r²SCAN+D3: in a polycrystal 7.12 km/s lengthwise and 4.43 in shear, from a bulk modulus of 70.3 GPa, a shear modulus of 56.7 GPa and a density of 2.88 g/cm³. Its acoustic impedance is 20.5 MRayl.", "The three waves' speeds in km/s are 8.37, 5.12 and 4.14 along a; 5.20, 4.18 and 4.18 along c. Over all directions they range from 3.88 to 8.38.", "Debye temperature: 682 K, from a mean speed of 4.80 km/s, which is over the single crystal's directions and weights the slowest waves most.", "Cahill's model gives 1.54 W/(m K) at 300 K for the conductivity that its lattice would have as a glass, which is roughly the least that it could have.", "Slack's formula gives 8.9 W/(m K) at 300 K, for 26 atoms in the primitive cell and a Grüneisen parameter of 1.22, which is only guessed from Poisson's ratio, 0.18. No scattering of phonons was calculated."]}, "run_times": {"this_calculation": ["r²SCAN+D3 relaxation in a fixed cell for the elastic constants, 5 runs (26 atoms, 108 k-points): from 7 s (2 steps) to 37 s (6 steps) on 16 vCPUs, summing to 84 s."]}}